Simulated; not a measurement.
{"conductor": "Mo (bcc)", "grain_boundary": "asymmetric 33.6° boundary (-2 -13 5)/(-3 -3 2) (Σ33)", "guest": "O", "series": ["One O atom in each repeat of the asymmetric 33.6° boundary (-2 -13 5)/(-3 -3 2) (Σ33) of Mo (bcc)"], "method_of_the_energies": "Plane-wave PAW DFT in our DFT code, at 0 K, without vibrations or spin–orbit coupling. The periodic cell has 282 atoms, and two boundaries about 16 Å apart, which an inversion makes alike. r²SCAN relaxed its atoms (to 0.015 eV/Å, on a coarser mesh, and without the program's test for saddles) and its third vector. The energies are single points on a mesh of 16 k-points in the whole zone, in a single layer along the normal, with a Gaussian smearing of 0.15 eV extrapolated to none, and with the search for lower electronic states on. Those in PBEsol and RPBE are on r²SCAN's structures, scaled evenly to each method's own bulk volume. The plane waves fade out smoothly around 540 eV in r²SCAN, 510 eV in PBEsol and 510 eV in RPBE. The segregation energy is the cost of moving the guest to the boundary from the perfect crystal, so a negative one favours the boundary. In the perfect crystal the guest has the lowest of 3 forms that r²SCAN relaxed, in holes that a learned potential proposed or in an atom's place. That cell is fixed, and has 144 sites and 64 k-points. Any of the host's atoms that are gained or lost count at the bulk's energy. The clean boundary has the same cutoffs and k-points.", "method_of_the_resistance": "Landauer transmission at zero bias between two semi-infinite perfect crystals, from plane-wave PAW DFT in our DFT code, in r²SCAN, PBEsol and LAK (the meta-GGA of Lebeda, Aschebrock and Kümmel), all on one structure. The junction's potential comes from a slab of 407 atoms, with about 15 Å or more of each crystal, k-points that span 38 Å or more, a Gaussian smearing of 0.1 eV and no search for lower electronic states. Each crystal's potential comes from a bulk run of its own. The plane waves fade out smoothly around 540 eV in r²SCAN, 510 eV in PBEsol and 570 eV in LAK. The conductance per area, G, is averaged over the electrons' energies at 300 K, with the atoms at rest, and is summed over 42 inequivalent k-points in r²SCAN, on a fixed mesh of 10×8. With G₁ and G₂ the perfect crystals' ballistic conductances, the specific resistance is 1/G − (1/G₁ + 1/G₂)/2, a formula that takes the arriving electrons' directions to be randomised. 1 fΩ m² is 10⁻¹⁵ Ω m². The junction is one boundary of the periodic cell, cut midway to the next on each side, and not relaxed again. The program's second, refined self-consistent run was left out.", "structure_found_by": "The clean boundary is the lowest that r²SCAN relaxed after a search on learned potentials. The learned potential PET-MAD relaxed one O atom in each of 231 of the boundary's holes, which gave 90 unlike sites that lie within 4 Å of its plane and beside a disturbed atom. This series takes that potential's three lowest, and others spread evenly over its ranks. This one was number 37 from the lowest, and r²SCAN relaxed it, with no annealing. The guests repeat with the cell.", "tests": "For three lone O and C atoms at such boundaries in Ru and Cu, finer meshes at the boundary changed the segregation energy by at most 0.025 eV (2.5%). A finer sum over k-points, with 15 Å of each crystal in place of 11, changed the added resistance by at most 3% of itself. Thicker grains weren't tested with a guest. Without one, grains about 1.7 times as thick changed the resistance by 7% in MoSi2, by 4% in Cu and by under 2% in seven other conductors. On 15 ordered grain boundaries in 11 conductors, 25 Å of each crystal in the slab changed the resistance by at most 0.5%. As a second code, SIESTA with TBtrans repeated 21 of our smaller general boundaries and faults in PBEsol, on the same structures and by the same formula. Of those, 9 had guests, and all were drawn at random. Our DFT code's whole resistance differed from SIESTA's by a median 0.9%, and by at most 19%.", "lab_check": "We found no usable measurement of what a known amount of an impurity adds to a boundary's resistance. On elemental metals' clean boundaries this method missed its lab check, as in earlier studies, since real polycrystals resisted up to several times as much. These energies haven't been compared with measurements.", "geometry": {"chosen": "At random, from the boundaries with unlike planes on the two sides that fit a small periodic cell, are turned by over 15° and lie over 10° from a symmetric one, leaving out those near Σ3 to Σ11. It stands for a general boundary, but isn't a draw from a real film's.", "lower grain": {"plane": "(-2 -13 5)", "along_x": "[-1 -1 -3]"}, "upper grain": {"plane": "(-3 -3 2)", "along_x": "[-1 -1 -3]"}, "disorientation_deg": 33.6, "that_smallest_equivalent_rotation's_axis_from_the_boundary's_normal_deg": 90, "sigma": 33, "largest_strain_of_either_grain_in_the_plane_percent": 0.0, "r²SCAN_lattice_constants_A": [3.151, 3.151, 3.151]}, "guests_per_nm2": 0.72, "segregation_energy_eV": {"r²SCAN": -1.77, "PBEsol": -1.85, "RPBE": -1.73}, "resistance": {"r²SCAN": {"specific_resistance_fOhm_m2": 0.938, "conductance_per_fOhm_m2": 0.5678, "perfect_crystal's_ballistic_conductance_per_fOhm_m2": {"lower grain": 1.22, "upper grain": 1.21}, "percent_of_channels_reflected": {"lower grain": 53.6, "upper grain": 52.9}, "percent_that_must_reflect_for_want_of_a_channel_at_the_same_wavevector_of_this_cell": {"lower grain": 6.0, "upper grain": 4.0}, "change_in_the_resistance_on_every_other_k_point_percent": 1.0}, "PBEsol": {"specific_resistance_fOhm_m2": 0.898, "conductance_per_fOhm_m2": 0.59, "perfect_crystal's_ballistic_conductance_per_fOhm_m2": {"lower grain": 1.27, "upper grain": 1.24}, "percent_of_channels_reflected": {"lower grain": 53.4, "upper grain": 52.6}, "percent_that_must_reflect_for_want_of_a_channel_at_the_same_wavevector_of_this_cell": {"lower grain": 5.0, "upper grain": 4.0}, "change_in_the_resistance_on_every_other_k_point_percent": 1.5}, "LAK": {"specific_resistance_fOhm_m2": 0.999, "conductance_per_fOhm_m2": 0.54, "perfect_crystal's_ballistic_conductance_per_fOhm_m2": {"lower grain": 1.18, "upper grain": 1.17}, "percent_of_channels_reflected": {"lower grain": 54.2, "upper grain": 53.7}, "percent_that_must_reflect_for_want_of_a_channel_at_the_same_wavevector_of_this_cell": {"lower grain": 6.0, "upper grain": 5.0}, "change_in_the_resistance_on_every_other_k_point_percent": 0.4}}, "its_range_across_methods_as_percent_of_their_mean": 10.7, "resistivity_that_one_such_boundary_across_a_line_every_10_nm_would_add_uOhm_cm": {"r²SCAN": 9.38, "PBEsol": 8.98, "LAK": 9.99}, "the_clean_boundary": {"r²SCAN_energy_J_m2": 2.08, "specific_resistance_fOhm_m2": {"r²SCAN": 0.838, "PBEsol": 0.813, "LAK": 0.886}}, "added_resistance": {"fOhm_m2": {"r²SCAN": 0.099, "PBEsol": 0.085, "LAK": 0.113}, "as_percent_of_the_clean": {"r²SCAN": 11.8, "PBEsol": 10.5, "LAK": 12.7}, "agreement": "Every method has the resistance rise.", "fOhm_m2_on_every_other_k_point": {"r²SCAN": 0.097, "PBEsol": 0.089, "LAK": 0.106}}, "the_boundary": {"about": "In r²SCAN, against the perfect crystal with as many atoms. An atom is disturbed if its dozen or so nearest neighbours lie, as a root mean square, over 0.27 Å from their places on either side. Those counts, the distances and the holes are of the host's atoms alone. A guest's neighbours reach to 1.25 times its shortest bond to another element, allowing for the atoms' sizes.", "guests": [{"height_over_the_boundary's_plane_A": -2.5, "neighbours_A": [["Mo", 2.04], ["Mo", 2.07], ["Mo", 2.09], ["Mo", 2.14], ["Mo", 2.19]], "Voronoi_volume_A3": 11.6, "Bader_charge_e": -1.24}], "the_guest_in_the_bulk": {"sort": "an added atom", "neighbours_A": [["Mo", 1.94], ["Mo", 1.94], ["Mo", 2.12], ["Mo", 2.2], ["Mo", 2.28], ["Mo", 2.42]], "Voronoi_volume_A3": 9.8, "Bader_charge_e": -1.28}, "farthest_that_a_host_atom_moved_A": 1.03, "with_the_guests": {"repeat's_area_A2": 139.7, "excess_volume_A3_per_A2": 0.29, "disturbed_atoms_per_nm2": 32.9, "thickness_of_their_layer_A": 7.7, "change_in_pairs_within_3.8_A_per_nm2": {"Mo–Mo": -12.2}, "shortest_distances_A": {"Mo–Mo": {"here": 2.48, "in_the_bulk": 2.73}}, "roomiest_hole's_distance_to_its_atoms_A": {"here": 2.17, "in_the_bulk": 1.76}}, "clean": {"repeat's_area_A2": 139.7, "excess_volume_A3_per_A2": 0.24, "disturbed_atoms_per_nm2": 31.5, "thickness_of_their_layer_A": 5.3, "change_in_pairs_within_3.8_A_per_nm2": {"Mo–Mo": -8.6}, "shortest_distances_A": {"Mo–Mo": {"here": 2.5, "in_the_bulk": 2.73}}, "roomiest_hole's_distance_to_its_atoms_A": {"here": 2.09, "in_the_bulk": 1.76}}}, "structure": {"repeat_in_the_plane_A": [[10.4499, 0.0, 0.0], [0.0, 13.3676, 0.0]], "lower_crystal": {"fills_the_heights_below_A": 0.0, "vectors_A": [[-5.225, 0.0, 0.0], [0.0, -13.3676, 0.0], [0.475, 5.1985, 0.2239]], "atoms_A": [["Mo", 2.375, 4.085, -0.112]]}, "atoms_between_A": [["Mo", 8.076, 9.285, 0.111], ["Mo", 2.849, 9.284, 0.112], ["Mo", 8.553, 1.114, 0.337], ["Mo", 3.328, 1.111, 0.337], ["Mo", 9.023, 6.316, 0.563], ["Mo", 3.803, 6.315, 0.568], ["Mo", 9.495, 11.51, 0.783], ["Mo", 4.273, 11.51, 0.785], ["Mo", 4.749, 3.344, 1.001], ["Mo", 9.972, 3.341, 1.004], ["Mo", 5.226, 8.543, 1.231], ["Mo", -0.002, 8.541, 1.235], ["Mo", 5.703, 0.374, 1.456], ["Mo", 0.476, 0.369, 1.457], ["Mo", 0.948, 5.569, 1.673], ["Mo", 6.18, 5.571, 1.679], ["Mo", 1.421, 10.768, 1.919], ["Mo", 6.645, 10.772, 1.921], ["Mo", 7.12, 2.598, 2.127], ["Mo", 1.898, 2.601, 2.127], ["Mo", 2.371, 7.798, 2.348], ["Mo", 7.593, 7.794, 2.348], ["Mo", 2.849, 12.995, 2.576], ["Mo", 8.073, 12.996, 2.584], ["Mo", 3.332, 4.825, 2.786], ["Mo", 8.551, 4.821, 2.796], ["Mo", 9.015, 10.029, 3.025], ["Mo", 3.792, 10.023, 3.029], ["Mo", 9.491, 1.849, 3.239], ["Mo", 4.266, 1.856, 3.254], ["Mo", 9.981, 7.056, 3.469], ["Mo", 4.747, 7.047, 3.49], ["Mo", 10.434, 12.244, 3.693], ["Mo", 5.213, 12.245, 3.696], ["Mo", 0.44, 4.073, 3.905], ["Mo", 5.713, 4.073, 3.926], ["Mo", 0.936, 9.28, 4.143], ["Mo", 6.166, 9.276, 4.147], ["Mo", 1.425, 1.114, 4.347], ["Mo", 6.65, 1.122, 4.353], ["Mo", 1.838, 6.292, 4.565], ["Mo", 7.166, 6.301, 4.565], ["Mo", 2.352, 11.506, 4.845], ["Mo", 7.578, 11.513, 4.855], ["Mo", 2.821, 3.389, 5.01], ["Mo", 8.069, 3.373, 5.036], ["Mo", 3.312, 8.555, 5.257], ["Mo", 8.532, 8.557, 5.257], ["Mo", 3.825, 0.356, 5.465], ["Mo", 9.032, 0.378, 5.495], ["Mo", 4.449, 5.551, 5.664], ["Mo", 9.531, 5.513, 5.723], ["Mo", 9.905, 10.752, 5.93], ["Mo", 4.676, 10.731, 5.934], ["Mo", 10.407, 2.591, 6.129], ["Mo", 5.223, 2.626, 6.185], ["O", 2.521, 5.197, 6.215], ["Mo", 0.406, 7.855, 6.363], ["Mo", 5.677, 7.83, 6.384], ["Mo", 6.156, 13.0, 6.558], ["Mo", 0.923, 12.989, 6.558], ["Mo", 6.69, 4.775, 6.934], ["Mo", 7.08, 9.961, 7.06], ["Mo", 1.849, 9.945, 7.064], ["Mo", 2.512, 1.853, 7.131], ["Mo", 7.662, 1.949, 7.197], ["Mo", 2.756, 6.997, 7.34], ["Mo", 8.056, 7.057, 7.362], ["Mo", 1.475, 4.131, 7.644], ["Mo", 3.208, 12.4, 7.762], ["Mo", 8.427, 12.442, 7.791], ["Mo", 4.12, 9.085, 8.33], ["Mo", 9.387, 9.102, 8.341], ["Mo", 10.376, 1.246, 8.372], ["Mo", 5.132, 1.169, 8.381], ["Mo", 0.059, 6.256, 8.4], ["Mo", 5.297, 6.293, 8.456], ["Mo", 5.452, 11.458, 8.611], ["Mo", 0.225, 11.463, 8.624], ["Mo", 9.214, 3.988, 8.695], ["Mo", 4.092, 3.966, 8.833], ["Mo", 2.598, 1.841, 9.656], ["Mo", 7.826, 6.2, 9.684], ["Mo", 7.864, 1.774, 9.685], ["Mo", 2.616, 6.235, 9.7], ["Mo", 7.923, 10.77, 9.744], ["Mo", 2.701, 10.779, 9.747], ["Mo", 1.296, 8.543, 10.001], ["Mo", 6.518, 8.544, 10.009], ["Mo", 6.419, 3.961, 10.13], ["Mo", 1.159, 4.01, 10.263], ["Mo", 1.362, 13.032, 10.349], ["Mo", 6.588, 12.985, 10.376], ["Mo", 10.229, 6.275, 10.945], ["Mo", 5.047, 1.82, 10.979], ["Mo", 5.019, 6.259, 10.98], ["Mo", 10.256, 1.826, 10.989], ["Mo", 5.079, 10.657, 11.02], ["Mo", 10.307, 10.662, 11.025], ["Mo", 3.622, 8.461, 11.527], ["Mo", 8.85, 8.458, 11.53], ["Mo", 3.691, 12.961, 11.55], ["Mo", 8.92, 12.946, 11.568], ["Mo", 8.816, 4.018, 11.576], ["Mo", 3.618, 4.023, 11.581], ["Mo", 7.392, 6.258, 12.259], ["Mo", 2.166, 6.265, 12.272], ["Mo", 7.428, 1.81, 12.302], ["Mo", 2.207, 1.819, 12.303], ["Mo", 2.221, 10.7, 12.321], ["Mo", 7.447, 10.691, 12.324], ["Mo", 0.785, 8.473, 12.908], ["Mo", 6.01, 8.473, 12.91], ["Mo", 5.996, 4.032, 12.924], ["Mo", 0.767, 4.038, 12.946], ["Mo", 0.799, 12.942, 12.961], ["Mo", 6.022, 12.933, 12.968], ["Mo", 9.778, 6.257, 13.603], ["Mo", 4.556, 6.257, 13.604], ["Mo", 4.573, 1.806, 13.619], ["Mo", 9.796, 1.807, 13.624], ["Mo", 4.582, 10.698, 13.627], ["Mo", 9.807, 10.696, 13.63], ["Mo", 8.378, 8.47, 14.264], ["Mo", 3.154, 8.475, 14.266], ["Mo", 3.169, 12.942, 14.278], ["Mo", 8.369, 4.033, 14.279], ["Mo", 3.151, 4.033, 14.283], ["Mo", 8.395, 12.938, 14.284], ["Mo", 6.939, 6.254, 14.945], ["Mo", 1.714, 6.261, 14.949], ["Mo", 1.732, 10.702, 14.961], ["Mo", 6.958, 10.701, 14.963], ["Mo", 6.951, 1.801, 14.967], ["Mo", 1.729, 1.797, 14.968], ["Mo", 0.297, 4.031, 15.618], ["Mo", 5.526, 8.48, 15.619], ["Mo", 0.302, 8.478, 15.62], ["Mo", 5.525, 4.029, 15.622], ["Mo", 0.317, 12.931, 15.636], ["Mo", 5.542, 12.931, 15.638]], "upper_crystal": {"fills_the_heights_above_A": 15.965, "vectors_A": [[0.0, -4.4559, 0.0], [5.225, 0.0, 0.0], [-1.425, 2.2279, 0.6717]], "atoms_A": [["Mo", 9.326, 6.253, 16.301]]}}, "run_times": ["relaxations of the guest in the boundary's holes, on the learned potential PET-MAD (282 atoms): 1,142 s on 32 vCPUs (AMD EPYC).", "r²SCAN relaxation of the boundary with its guest, in our DFT code (282 atoms): 20 s on one H200.", "r²SCAN single points of the grains' perfect crystals, in our DFT code, 2 runs (1 atoms): 9 to 13 s each on one H200.", "r²SCAN relaxation of the clean boundary, in our DFT code (280 atoms): 13 s on one H200.", "relaxations of the guest in the perfect crystal's holes, on the learned potential PET-MAD (145 atoms): 72 s on 32 vCPUs (AMD EPYC).", "r²SCAN relaxation of the guest in the perfect crystal, in our DFT code, 3 runs (144 to 145 atoms): 22 to 33 s each on one H200.", "r²SCAN single point of the perfect supercell, in our DFT code, 2 runs (144 atoms): 8 to 79 s each on one H200.", "r²SCAN single point of the guest in the perfect crystal, in our DFT code (145 atoms): 90 s on one H200.", "PBEsol relaxation of the bulk, in our DFT code (1 atoms): 7 s on 16 vCPUs (AMD EPYC).", "PBEsol single point of the guest in the perfect crystal, in our DFT code (145 atoms): 57 s on one H200.", "PBEsol single point of the perfect supercell, in our DFT code (144 atoms): 38 s on one H200.", "RPBE relaxation of the bulk, in our DFT code (1 atoms): 9 s on 16 vCPUs (AMD EPYC).", "RPBE single point of the guest in the perfect crystal, in our DFT code (145 atoms): 58 s on one H200.", "RPBE single point of the perfect supercell, in our DFT code (144 atoms): 38 s on one H200.", "r²SCAN single point of the bicrystal with its guests, in our DFT code (282 atoms): 167 s on one H200.", "PBEsol single point of the bicrystal with its guests, in our DFT code (282 atoms): 94 s on one H200.", "PBEsol single points of the grains' perfect crystals, in our DFT code (1 atoms): 11 s on one H200.", "RPBE single point of the bicrystal with its guests, in our DFT code (282 atoms): 97 s on one H200.", "RPBE single points of the grains' perfect crystals, in our DFT code (1 atoms): 14 s on one H200.", "r²SCAN single point of the bicrystal, in our DFT code (280 atoms): 155 s on one H200.", "PBEsol single point of the bicrystal, in our DFT code (280 atoms): 84 s on one H200.", "RPBE single point of the bicrystal, in our DFT code (280 atoms): 87 s on one H200.", "r²SCAN transmission in our DFT code, 2 runs (406 to 407 atoms): 482 to 483 s each on one H200.", "PBEsol transmission in our DFT code, 2 runs (406 to 407 atoms): 444 to 446 s each on one H200.", "LAK transmission in our DFT code, 2 runs (406 to 407 atoms): 505 to 528 s each on one H200.", "r²SCAN relaxation of the boundary with its guests taken out again, in our DFT code (280 atoms): 36 s on one H200."]}